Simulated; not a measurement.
{"formula": "Ho2CuGe4O12", "space_group": "P-1", "property": "electronic permittivity and Born charges", "method": {"name": "HSE06 perturbation theory, with the ions held, on the structure from r²SCAN, in its magnetic order", "program": "our DFT code", "known_error": "In our tests of HSE06 on 15 magnetic insulators, beside four in which it gave no value or didn't finish, the electronic permittivity was typically 6% from the measured one, and no crystal's mean error was much over 10%, except in two compounds of Eu, whose values were 20 and 51% too high, but no tested crystal had 4f in the core."}, "notes": ["The indices and the reflectance, at normal incidence, hold well below the gap and above the vibrations, and the polarisability is by Clausius and Mossotti's relation. A single permittivity is a mean over directions, and the single index and the reflectance follow from the mean electronic permittivity. The principal indices are listed lowest first, and the birefringence is their spread.", "Tensors have x along a and y in the plane of a and b, and a Born tensor is that of the atom at its site's listed position, with a row for each direction of the field. An element's sites are numbered in the structure's order.", "The structure's stability wasn't tested in HSE06.", "The remaining notes are on the crystal's structure and ground state.", "Ho is calculated as trivalent, with its 4f electrons held in the core, so their moment and levels are left out. Its PAW file is pslibrary's, regenerated with an added f projector that was set by agreement with VASP.", "r²SCAN can choose the wrong magnetic order, or give one to a crystal that really has none."], "caution": "The crystal's structure or ground state is in some doubt; see the notes after the results.", "structure": {"cell": {"a": 4.922, "b": 7.168, "c": 7.874, "alpha": 66.52, "beta": 87.27, "gamma": 77.44}, "sites": [["Ho", "2i", 0.0471, 0.7687, 0.453], ["Cu", "1a", 0, 0, 0], ["Ge", "2i", 0.42, 0.3823, 0.7941], ["Ge", "2i", 0.4611, 0.1654, 0.2238], ["O", "2i", 0.2174, 0.4229, 0.6042], ["O", "2i", 0.2268, 0.065, 0.3895], ["O", "2i", 0.2479, 0.0093, 0.7969], ["O", "2i", 0.2525, 0.7735, 0.1931], ["O", "2i", 0.2669, 0.3038, 0.0103], ["O", "2i", 0.4111, 0.6565, 0.7129]], "relaxed_in": "r²SCAN", "starting_structure": "a measured one from the Crystallography Open Database"}, "values": {"electronic_permittivity": 3.23, "refractive_index": 1.8, "principal_refractive_indices": [1.756, 1.808, 1.826], "birefringence": 0.07, "reflectance_below_the_gap": 0.081, "electronic_polarisability_Å3_per_formula_unit": 25.3, "electronic_permittivity_tensor": [[3.15, -0.09, 0.01], [-0.09, 3.22, -0.03], [0.01, -0.03, 3.32]], "born_charges_e": [{"site": "Ho", "mean": 3.82, "tensor": [[3.62, 0.01, 0.06], [0.06, 4.01, 0.02], [0.19, 0.04, 3.83]]}, {"site": "Cu", "mean": 2.03, "tensor": [[2.16, -0.45, -0.06], [-0.58, 1.6, -0.08], [-0.11, -0.16, 2.33]]}, {"site": "Ge1", "mean": 3.41, "tensor": [[3.03, -0.03, 0.28], [-0.15, 3.69, -0.46], [-0.06, -0.11, 3.5]]}, {"site": "Ge2", "mean": 3.46, "tensor": [[3.3, -0.04, -0.27], [0.16, 3.47, 0.3], [0.03, 0.03, 3.6]]}, {"site": "O1", "mean": -2.02, "tensor": [[-1.97, -0.33, -0.67], [-0.38, -2.18, 0.16], [-0.56, 0.25, -1.91]]}, {"site": "O2", "mean": -2.08, "tensor": [[-2.16, -0.07, 0.79], [-0.14, -2.05, -0.13], [0.72, -0.26, -2.03]]}, {"site": "O3", "mean": -1.9, "tensor": [[-1.95, 0.57, 0.08], [0.7, -1.86, -0.04], [0.06, -0.06, -1.89]]}, {"site": "O4", "mean": -1.91, "tensor": [[-2.02, 0.73, 0.03], [0.76, -1.76, 0.01], [0, 0.05, -1.95]]}, {"site": "O5", "mean": -1.8, "tensor": [[-1.36, -0.04, -0.03], [-0.07, -1.27, 0.08], [-0.03, 0.08, -2.77]]}, {"site": "O6", "mean": -1.99, "tensor": [[-1.57, -0.57, -0.24], [-0.66, -2.86, 0.1], [-0.28, 0.06, -1.56]]}]}, "ground_state": {"method": "r²SCAN", "program": "our DFT code", "energy_above_hull_meV_per_atom": 27, "magnetic_order_without_4f_moments": "ferromagnetic", "kind_of_order_is_decided_in_this_method": false}, "notes_on_the_results": {"notes": ["The remaining notes are on the crystal's structure and ground state.", "The magnetic order is undecided, since the lowest states are too close to rank with confidence.", "The gap depends on the order: in r²SCAN and on the same k-points, another state, with opposed spins and no net moment, has a gap that is 0.08 eV wider.", "Without a U, the gap in r²SCAN of a compound with moments on an open d shell can be several times too narrow."]}, "run_times": {"this_property": ["Our DFT code, HSE06 single point (19 atoms, 24 k-points, spin-polarised): 2.4 min on 16 vCPUs (AMD EPYC).", "Our DFT code, HSE06 DFPT permittivity and Born charges with their ground state (19 atoms, 24 k-points, spin-polarised): 11 min on 32 vCPUs (Intel Xeon).", "Together these used 6.4 vCPU-hours."]}}